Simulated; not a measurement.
{"layers_of": "dmbd", "formula": "C6H10", "series": "Only the coverage changes.", "abbreviations": {"dmbd": "2,3-dimethylbutadiene, C6H10"}, "face": "RuAl(110)", "about": "Part of a network of reactions for the thermal atomic layer deposition of RuAl on itself. The slab was cut from the crystal at rev-vdW-DF2's lattice (a = 2.993 Å), and is 6.3 Å thick, with its lowest 50% of atoms held and Al and Ru outermost. In rev-vdW-DF2 its surface energy is 42% above that of the lowest face that was tried, (100), at chemical potentials midway between those of the film's equilibria with its two neighbouring solids. In rev-vdW-DF2's tests of this slab with Cl, CO and an adatom, a finer k-mesh than the energies' moved an energy of adsorption by up to 0.007 eV (0.4%), a wider cell (where the site was the same) by 0.01 eV (0.6%), and more held layers by 0.05 eV (2.7%), where the percentages are of those energies' mean size. The clean slab has no moment in rev-vdW-DF2, but r²SCAN+rVV10 has a magnetic state that is 1 meV an atom lower, which isn't used.", "method": "Plane-wave PAW DFT in our DFT code. rev-vdW-DF2 made the structures and vibrations, from starts that learned potentials proposed, and r²SCAN+rVV10, optB88-vdW and RPBE are single points on those structures. optB88-vdW is close kin to rev-vdW-DF2, so their agreement shows little. RPBE has no dispersion, so it binds large fragments too weakly, to the slab and to each other. A star marks what is adsorbed. Energies are electronic, with no zero-point energy unless they say so. PET-MAD ran with D3 dispersion. The slab is Al56Ru56, with its lowest 56 atoms held, in a cell of 1.77 nm² by 25 Å, with a dipole correction. Its k-mesh is 2×2 shifted for structures and 3×3 shifted for energies, which are extrapolated from a Gaussian smearing of 0.2 eV. Each energy had a search for lower electronic states. rev-vdW-DF2's also tested for a magnet, and the other methods have spin only where it found one. Each layer is the lowest that was found with every copy whole and touching the slab, and with no atom of the slab over about 1.8 Å from its site. It has to repeat with the cell, so an order that doesn't fit is missed. Copies may not come within bonding distance, of about 1.25 single bonds, except by metal, Si or B atoms, or as bare P. Nothing here tests a layer against breaking up, or against a compound of the film. The cell holds only a few copies, and some counts can't pack evenly in it. So where the binding jumps, and by how much, depends on the cell as well as on the ligand. ", "known_errors": ["Against 9 binding energies of H, O and small molecules on Ru, Rh and Ir, derived from measurements, the mean absolute error was 0.33 eV (29% of the mean size) in rev-vdW-DF2, 0.49 (43%) in r²SCAN+rVV10, 0.33 (29%) in optB88-vdW and 0.29 (25%) in RPBE. In rev-vdW-DF2, all of them were too strong. RPBE's error is mostly that of NH₃ and two alkanes, which it binds too weakly or not at all. In rev-vdW-DF2, 7 differences between them of over 0.2 eV (0.61 on average) were 25% off, and 100% had the right sign. So rev-vdW-DF2 missed our pass mark (0.2 eV and 25%, with differences under 50% off and 85% right in sign). Trends between faces are barely tested. No measured case had a halogen, a precursor or a large ligand, or was on Mo or a compound.", "Against the 7 densest layers seen in vacuum on Ru and Rh, the mean absolute error was 0.10 of a layer (17% of the mean size) in rev-vdW-DF2, 0.14 (23%) in r²SCAN+rVV10, 0.10 (17%) in optB88-vdW and 0.08 (14%) in RPBE. Ours end where one more molecule binds by under 30 kT, partly at assumed temperatures, and Cl's and Br's were 56% and 31% too dense in rev-vdW-DF2, though slow sticking may limit the measured ones. Against 2 measured falls of binding with coverage on Ru, the mean absolute error was 0.18 eV (41% of the mean size) in rev-vdW-DF2, 0.15 (34%) in r²SCAN+rVV10, 0.18 (40%) in optB88-vdW and 0.07 (16%) in RPBE. So rev-vdW-DF2 met our pass mark (20% in the layers, and 0.2 eV and 50% in the falls). No measured case was of a large ligand, or on Mo or a compound.", "For 42 random fragments and faces, a search twice as long from another seed differed by 0.010 eV a copy on average over 216 counts (4% of their mean change with coverage), and 0.24 at worst, where no atom of the slab had moved by over 0.8 Å. Where one had, it was 0.037 eV a copy on average over 69 counts (11% of their mean change with coverage), and 0.23 at worst.", "In 54 random cases with no spin in the narrower cells, VASP's r²SCAN+rVV10 gave the changes in a copy's mean energy with coverage within 0.011 eV of this program's on average (2.4% of their mean size), and 0.05 eV at worst."], "search": "At each count the learned potential PET-MAD began 48 to 128 relaxations, of ordered and random arrangements and of changes to the lowest. Another learned potential also ranked the lowest, with short anneals. DFT relaxed up to 5 of each count, and a lower one may exist.", "reaction": "dmbd(g) → dmbd*", "how_to_read": "A further copy's energy is the mean for those added since the row before. Structures have z from the clean slab's highest atom, and leave out H. Distances between copies leave out H.", "clean_face_in_rev-vdW-DF2": {"sides_Å": [[14.66, 0.0], [-4.89, 12.1]], "repeats_of_its_smallest_cell": 14, "work_function_eV": 4.91, "highest_atoms_Å": "Al 8.55 8.64 -2.13; Al 11.00 5.18 -2.13; Al 13.44 1.73 -2.13; Al 6.11 6.91 -2.13; Al 8.55 3.46 -2.13; Al 11.00 0.00 -2.13; Al 1.22 8.64 -2.13; Al 3.66 5.18 -2.13; Al 6.11 1.73 -2.13; Al 3.66 10.37 -2.13; Al -1.22 6.91 -2.13; Al 1.22 3.46 -2.13; Al 3.67 0.00 -2.13; Al -3.67 10.37 -2.13; Ru 6.11 9.50 -2.13; Ru 8.55 6.05 -2.13; Ru 11.00 2.59 -2.13; Ru 3.67 7.78 -2.13; Ru 6.11 4.32 -2.13; Ru 8.55 0.86 -2.13; Ru -1.22 9.50 -2.13; Ru 1.22 6.05 -2.13; Ru 3.67 2.59 -2.13; Ru 1.22 11.23 -2.13; Ru 11.00 7.78 -2.13; Ru -1.22 4.32 -2.13; Ru 1.22 0.86 -2.13; Ru 8.55 11.23 -2.13; Al 7.33 10.37 0.00; Al 9.77 6.91 0.00; Al 12.22 3.46 0.00; Al 4.89 8.64 0.00; Al 7.33 5.19 0.00; Al 9.78 1.73 0.00; Al 0.00 10.37 0.00; Al 2.44 6.91 0.00; Al 4.89 3.46 0.00; Al 7.33 0.00 0.00; Al -2.45 8.64 0.00; Al 0.00 5.18 0.00; Al 2.44 1.73 0.00; Al 0.00 0.00 0.00; Ru 7.33 7.78 -0.03; Ru 9.77 4.32 -0.03; Ru 12.22 0.87 -0.04; Ru 4.88 6.05 -0.04; Ru 7.33 2.59 -0.03; Ru 4.89 11.23 -0.03; Ru 0.00 7.78 -0.04; Ru 2.45 4.32 -0.03; Ru 4.89 0.86 -0.04; Ru 2.44 9.51 -0.03; Ru -2.44 6.05 -0.03; Ru 0.00 2.59 -0.03; Ru -2.44 11.23 -0.04; Ru 9.77 9.50 -0.03"}, "layers": [{"copies": 1, "per_nm²": 0.6, "each_further_copy_eV": {"rev-vdW-DF2": -2.28, "r²SCAN+rVV10": -2.45, "optB88-vdW": -2.18, "RPBE": -0.78, "range": "1.67 eV, 87% of their mean size (0.27 eV without RPBE)", "signs": "agree"}, "in_rev-vdW-DF2": {"copies_by_their_bonds": {"C to 1 Ru (×4)": 1}, "bonds_to_the_slab_Å": {"C–Ru": "2.22 to 2.25"}, "mean_bader_charge_e": -0.42, "work_function_eV": 4.52, "largest_move_of_a_slab_atom_Å": 0.23, "structure_Å": "C -0.08 8.46 2.30; C -0.49 7.09 2.27; C 0.45 6.09 2.94; C -1.95 6.73 2.27; C -2.36 5.36 2.30; C -2.89 7.73 2.94"}}, {"copies": 2, "per_nm²": 1.1, "each_further_copy_eV": {"rev-vdW-DF2": -2.28, "r²SCAN+rVV10": -2.49, "optB88-vdW": -2.21, "RPBE": -0.73, "range": "1.76 eV, 91% of their mean size (0.28 eV without RPBE)", "signs": "agree"}, "mean_of_all_copies_eV": {"rev-vdW-DF2": -2.28, "r²SCAN+rVV10": -2.47, "optB88-vdW": -2.19, "RPBE": -0.76}, "in_rev-vdW-DF2": {"copies_by_their_bonds": {"C to 1 Ru (×4)": 2}, "bonds_to_the_slab_Å": {"C–Ru": "2.22 to 2.25"}, "to_the_nearest_other_copy_Å": "3.82", "mean_bader_charge_e": -0.45, "work_function_eV": 4.2, "largest_move_of_a_slab_atom_Å": 0.24, "structure_Å": "C 6.71 8.07 2.32; C 8.14 8.01 2.28; C 8.78 6.79 2.94; C 8.96 9.27 2.28; C 10.39 9.20 2.32; C 8.33 10.48 2.94; C -0.62 8.08 2.32; C 0.81 8.01 2.28; C 1.44 6.80 2.95; C 1.63 9.27 2.28; C 3.06 9.21 2.32; C 1.00 10.49 2.94"}}, {"copies": 3, "per_nm²": 1.7, "each_further_copy_eV": {"rev-vdW-DF2": -2.06, "r²SCAN+rVV10": -2.49, "optB88-vdW": -1.88, "RPBE": -0.3, "range": "2.19 eV, 130% of their mean size (0.61 eV without RPBE)", "signs": "agree"}, "mean_of_all_copies_eV": {"rev-vdW-DF2": -2.21, "r²SCAN+rVV10": -2.48, "optB88-vdW": -2.09, "RPBE": -0.6}, "in_rev-vdW-DF2": {"copies_by_their_bonds": {"C to 1 Ru (×4)": 2, "C to 1 Al and 2 Ru (×2); C to 1 Ru (×2)": 1}, "bonds_to_the_slab_Å": {"C–Al": "2.52", "C–Ru": "2.20 to 2.45"}, "to_the_nearest_other_copy_Å": "3.41 to 3.45", "mean_bader_charge_e": -0.57, "work_function_eV": 3.8, "largest_move_of_a_slab_atom_Å": 0.38, "structure_Å": "C 7.69 2.08 2.30; C 6.34 2.56 2.28; C 6.12 3.92 2.93; C 5.17 1.62 2.28; C 5.34 0.20 2.26; C 3.92 2.11 2.99; C -0.08 8.65 2.25; C -0.48 7.27 2.28; C 0.47 6.32 3.00; C -1.93 6.91 2.28; C -2.32 5.54 2.35; C -2.88 7.91 2.92; C 10.68 0.50 1.88; C 11.95 -0.01 2.40; C 12.01 -1.37 3.05; C 13.12 0.82 2.40; C 13.04 2.19 1.89; C 14.38 0.32 3.04"}}, {"copies": 4, "per_nm²": 2.3, "each_further_copy_eV": {"rev-vdW-DF2": -2.05, "r²SCAN+rVV10": -2.14, "optB88-vdW": -2.06, "RPBE": -0.1, "range": "2.04 eV, 129% of their mean size (0.09 eV without RPBE)", "signs": "agree"}, "mean_of_all_copies_eV": {"rev-vdW-DF2": -2.17, "r²SCAN+rVV10": -2.39, "optB88-vdW": -2.08, "RPBE": -0.48}, "in_rev-vdW-DF2": {"copies_by_their_bonds": {"C to 1 Ru (×4)": 4}, "bonds_to_the_slab_Å": {"C–Ru": "2.18 to 2.36"}, "to_the_nearest_other_copy_Å": "3.45", "mean_bader_charge_e": -0.57, "work_function_eV": 3.78, "largest_move_of_a_slab_atom_Å": 0.26, "structure_Å": "C 9.74 4.07 2.35; C 10.09 5.45 2.23; C 9.08 6.44 2.79; C 11.52 5.89 2.26; C 12.59 4.94 2.07; C 11.85 7.05 3.19; C 2.41 4.07 2.35; C 2.76 5.45 2.23; C 1.75 6.44 2.79; C 4.19 5.89 2.26; C 5.25 4.95 2.07; C 4.51 7.05 3.19; C 7.38 13.31 2.38; C 6.91 11.97 2.25; C 7.80 10.89 2.84; C 5.44 11.69 2.26; C 4.97 10.33 2.22; C 4.55 12.67 3.01; C 0.05 13.31 2.38; C -0.42 11.97 2.25; C 0.47 10.89 2.84; C -1.90 11.69 2.26; C -2.36 10.33 2.22; C -2.78 12.67 3.01"}}, {"copies": 5, "per_nm²": 2.8, "each_further_copy_eV": {"rev-vdW-DF2": 1.45, "r²SCAN+rVV10": 0.79, "optB88-vdW": 1.72, "RPBE": 3.55, "range": "2.76 eV, 147% of their mean size (0.93 eV without RPBE)", "signs": "agree"}, "mean_of_all_copies_eV": {"rev-vdW-DF2": -1.44, "r²SCAN+rVV10": -1.76, "optB88-vdW": -1.32, "RPBE": 0.33}, "in_rev-vdW-DF2": {"copies_by_their_bonds": {"C to 1 Al and 1 Ru; C to 1 Al and 2 Ru; C to 1 Ru; H to 1 Ru": 1, "C to 1 Al and 2 Ru; C to 2 Ru; H to 1 Ru (×3)": 1, "C to 1 Al and 2 Ru; C to 1 Ru (×2); C to 2 Ru; H to 1 Ru": 1, "C to 1 Ru (×3); C to 2 Ru; H to 1 Ru": 1, "C to 1 Al and 1 Ru; C to 1 Ru (×2); C to 2 Ru": 1}, "bonds_to_the_slab_Å": {"C–Al": "2.12 to 2.50", "C–Ru": "2.19 to 2.51", "H–Ru": "1.80 to 2.00"}, "to_the_nearest_other_copy_Å": "3.12 to 3.43", "mean_bader_charge_e": -0.79, "work_function_eV": 3.19, "largest_move_of_a_slab_atom_Å": 0.54, "structure_Å": "C 3.28 6.05 1.76; C 4.52 6.63 2.29; C 5.33 5.74 3.22; C 4.51 8.06 2.59; C 3.67 9.03 2.00; C 5.37 8.53 3.74; C 1.07 3.61 1.85; C 0.81 4.58 2.97; C 1.51 4.15 4.24; C 0.04 5.69 2.91; C -0.62 6.23 1.67; C -0.26 6.55 4.12; C 8.20 9.09 1.83; C 9.43 8.54 2.38; C 9.41 7.18 3.03; C 10.61 9.33 2.41; C 10.59 10.71 1.92; C 11.84 8.76 3.05; C 3.60 1.38 2.27; C 4.62 0.46 2.67; C 4.31 -0.77 3.48; C 5.97 0.86 2.47; C 6.19 2.19 1.92; C 7.08 0.07 3.10; C 11.03 -0.16 1.95; C 11.81 0.95 2.48; C 12.85 0.64 3.54; C 11.47 2.32 2.22; C 10.10 2.75 1.81; C 12.20 3.37 3.02"}}, {"copies": 7, "per_nm²": 3.9, "each_further_copy_eV": {"rev-vdW-DF2": 0.33, "r²SCAN+rVV10": 0.33, "optB88-vdW": 0.22, "RPBE": 2.5, "range": "2.28 eV, 270% of their mean size (0.11 eV without RPBE)", "signs": "agree"}, "mean_of_all_copies_eV": {"rev-vdW-DF2": -0.94, "r²SCAN+rVV10": -1.16, "optB88-vdW": -0.88, "RPBE": 0.95}, "in_rev-vdW-DF2": {"copies_by_their_bonds": {"C to 1 Ru (×2); H to 1 Ru (×2)": 4, "C to 1 Al and 1 Ru; C to 1 Ru (×3)": 2, "C to 1 Ru (×4)": 1}, "bonds_to_the_slab_Å": {"C–Al": "2.46 to 2.51", "C–Ru": "2.16 to 2.31", "H–Ru": "1.78 to 1.89"}, "to_the_nearest_other_copy_Å": "3.12 to 3.18", "mean_bader_charge_e": -0.51, "work_function_eV": 3.38, "largest_move_of_a_slab_atom_Å": 0.23, "structure_Å": "C 4.89 11.34 2.29; C 5.79 11.32 3.36; C 5.41 10.63 4.66; C 7.08 11.93 3.33; C 7.55 12.74 2.29; C 8.01 11.67 4.49; C -0.19 3.01 2.25; C 0.67 2.88 3.34; C 0.10 2.44 4.66; C 2.06 3.15 3.27; C 2.71 3.67 2.14; C 2.87 3.02 4.55; C -0.55 8.34 2.08; C 0.81 7.94 2.24; C 1.05 6.69 3.06; C 1.87 8.99 2.31; C 1.53 10.34 1.95; C 2.81 8.88 3.50; C 9.72 4.31 2.22; C 10.59 4.33 3.32; C 10.08 3.77 4.63; C 11.88 4.91 3.28; C 12.43 5.55 2.15; C 12.66 5.00 4.57; C 4.36 6.38 2.16; C 5.75 6.08 2.24; C 6.10 4.84 3.05; C 6.75 7.18 2.29; C 6.29 8.50 1.95; C 7.75 7.06 3.43; C 4.82 1.13 2.29; C 5.72 1.01 3.35; C 5.21 0.55 4.70; C 7.12 1.28 3.25; C 7.73 1.88 2.14; C 7.96 0.98 4.47; C -5.45 10.03 2.07; C -4.08 9.70 2.26; C -3.85 8.45 3.09; C -3.06 10.77 2.32; C -3.44 12.10 1.93; C -2.10 10.71 3.50"}}, {"copies": 8, "per_nm²": 4.5, "each_further_copy_eV": {"rev-vdW-DF2": 4.76, "r²SCAN+rVV10": 4.52, "optB88-vdW": 4.58, "RPBE": 7.22, "range": "2.70 eV, 51% of their mean size (0.24 eV without RPBE)", "signs": "agree"}, "mean_of_all_copies_eV": {"rev-vdW-DF2": -0.23, "r²SCAN+rVV10": -0.45, "optB88-vdW": -0.2, "RPBE": 1.73}, "in_rev-vdW-DF2": {"copies_by_their_bonds": {"C to 1 Al and 1 Ru; C to 2 Ru; H to 1 Ru": 4, "C to 1 Al and 1 Ru; C to 1 Ru": 2, "C to 1 Ru (×2); H to 1 Ru": 2}, "bonds_to_the_slab_Å": {"C–Al": "2.22 to 2.38", "C–Ru": "2.15 to 2.51", "H–Ru": "1.86 to 1.94"}, "to_the_nearest_other_copy_Å": "3.07 to 3.24", "mean_bader_charge_e": -0.71, "work_function_eV": 3.27, "largest_move_of_a_slab_atom_Å": 0.47, "structure_Å": "C 13.27 0.16 2.14; C 13.48 1.14 3.26; C 14.23 0.75 4.50; C 12.78 2.28 3.20; C 11.86 2.42 2.03; C 12.71 3.25 4.36; C 3.29 6.34 1.87; C 3.31 7.43 2.84; C 4.14 7.27 4.08; C 2.47 8.53 2.77; C 1.35 8.70 1.83; C 2.52 9.51 3.91; C 10.62 6.34 1.87; C 10.64 7.43 2.84; C 11.48 7.27 4.08; C 9.80 8.53 2.77; C 8.68 8.70 1.83; C 9.85 9.51 3.91; C 5.94 0.16 2.14; C 6.14 1.14 3.26; C 6.90 0.75 4.50; C 5.45 2.28 3.20; C 4.53 2.42 2.03; C 5.38 3.25 4.36; C -1.68 9.92 2.11; C -1.50 10.66 3.34; C -0.84 10.09 4.56; C -2.09 11.91 3.37; C -2.81 12.29 2.20; C -2.04 12.75 4.62; C 8.57 3.44 1.82; C 8.41 4.46 2.89; C 9.34 4.34 4.06; C 7.42 5.40 2.88; C 6.27 5.28 1.97; C 7.37 6.46 3.95; C 5.65 9.92 2.11; C 5.83 10.66 3.34; C 6.49 10.08 4.56; C 5.24 11.91 3.37; C 4.52 12.29 2.20; C 5.29 12.75 4.61; C 1.24 3.44 1.82; C 1.08 4.46 2.89; C 2.01 4.34 4.06; C 0.09 5.40 2.88; C -1.06 5.28 1.97; C 0.04 6.46 3.95"}}], "denser_layers": "The search stopped once further copies bound over 3.5 eV more weakly than a lone one on PET-MAD. Beyond 7 in the cell further copies are unbound against dmbd(g) in every method, so those rows are forced packings. A real layer may saturate well before that.", "unevenness": "In rev-vdW-DF2 these counts lie above patches of a thinner and a denser layer: 5 (0.75 eV a cell). Either the copies gather into islands, or the cell or the search missed a lower arrangement.", "lower_structures": ["In rev-vdW-DF2, with 8 in the cell, a start in which a copy broke up ended 0.15 eV a cell lower, so that layer is at best metastable."], "whether_the_methods_agree_on_further_copies": {"margin_eV": 0.05, "on_each_member's_sign": {"agree": 7, "disagree": 0}, "on_each_pair's_order": {"agree": 17, "disagree": 1, "too_close_to_tell": 3}}, "run_times": ["a search for a fragment's layers with the learned potential PET-MAD (256 atoms): 8,763 s on 16 vCPUs (Intel Xeon).", "anneals by molecular dynamics, and relaxations with a learned potential, and not DFT, 7 runs (128 to 240 atoms): 111 to 146 s each on one shared H100.", "relaxations with a learned potential, and not DFT, 7 runs (128 to 240 atoms): 2 to 8 s each on one shared H100.", "rev-vdW-DF2 relaxation of a slab in our DFT code, 31 runs (112 to 240 atoms): 59 to 2,329 s each on 16 vCPUs (AMD EPYC, Intel Xeon).", "rev-vdW-DF2 single point on a slab in our DFT code, with a search for lower electronic states, 7 runs (112 to 192 atoms): 43 to 1,350 s each on 16 vCPUs (AMD EPYC, Intel Xeon).", "r²SCAN+rVV10 single point on a slab in our DFT code, with a search for lower electronic states, 6 runs (112 to 192 atoms): 177 to 577 s each on 16 vCPUs (AMD EPYC, Intel Xeon).", "optB88-vdW single point on a slab in our DFT code, with a search for lower electronic states, 6 runs (112 to 192 atoms): 78 to 340 s each on 16 vCPUs (AMD EPYC, Intel Xeon).", "RPBE single point on a slab in our DFT code, with a search for lower electronic states, 6 runs (112 to 192 atoms): 69 to 349 s each on 16 vCPUs (AMD EPYC, Intel Xeon).", "rev-vdW-DF2 single point on a slab in our DFT code, with a search for lower electronic states, 2 runs (224 to 240 atoms): 299 to 1,252 s each on 32 vCPUs (AMD EPYC, Intel Xeon).", "r²SCAN+rVV10 single point on a slab in our DFT code, with a search for lower electronic states, 2 runs (224 to 240 atoms): 151 to 761 s each on 32 vCPUs (AMD EPYC, Intel Xeon).", "optB88-vdW single point on a slab in our DFT code, with a search for lower electronic states, 2 runs (224 to 240 atoms): 59 to 68 s each on 32 vCPUs (AMD EPYC).", "RPBE single point on a slab in our DFT code, with a search for lower electronic states, 2 runs (224 to 240 atoms): 48 to 244 s each on 32 vCPUs (AMD EPYC, Intel Xeon)."]}